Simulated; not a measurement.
{"formula": "BaZrIr", "space_group": "P4/nmm", "property": "Bader charges", "method": {"name": "r²SCAN, with Bader's analysis of the density", "program": "our DFT code", "known_error": "In our tests on over 100 crystals, our DFT code's and VASP's mean charges of an element differed by 0.01 e in the median, and by about 0.3 e at most, in perchlorates, where our DFT code's match a calculation with all the electrons."}, "notes": ["A Bader charge is not an oxidation state: in a salt it's usually smaller, and in an alloy it also counts how the atoms share the space.", "Our own script averages the atoms' charges, and gives any maximum of the density on a bond between two like atoms of a non-metal or metalloid to those atoms.", "Electrons between the atoms, as in an electride, count as an atom's unless the density has a maximum there.", "The values leave out spin–orbit coupling."], "values": {"mean_charges_e": {"Ba": 1.04, "Zr": 1.41, "Ir": -2.45}, "mean_basin_volumes_Å3": {"Ba": 31.2, "Zr": 16.0, "Ir": 38.0}}, "structure": {"origin_choice": 2, "cell": {"a": 4.685, "c": 7.761}, "sites": [["Ba", "2c", 0.25, 0.25, 0.3593], ["Zr", "2a", 0.75, 0.25, 0], ["Ir", "2c", 0.25, 0.25, 0.8307]], "relaxed_in": "r²SCAN", "starting_structure": "a calculated one from the Alexandria database"}, "ground_state": {"method": "r²SCAN", "program": "our DFT code", "energy_above_hull_meV_per_atom": 89, "magnetic_order": "none"}, "run_times": {"this_property": ["Our DFT code, r²SCAN single point with Bader charges (6 atoms, 512 k-points): 21 s on 4 vCPUs (Intel Xeon)."]}}